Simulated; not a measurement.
{"formula": "Y6Zn2Sb", "space_group": "Immm", "property": "relaxed structure and formation energy", "method": {"name": "r²SCAN", "program": "dft", "known_error": "On alloys and other crystals with few anions or none in our tests, it missed measured formation enthalpies by 0.05 eV per atom and volumes by 1.5% on average. Its competing phases and elements may have used any of our builds. Put on one zero, their energies agreed within 0.13 meV per atom in nine of ten, but about one magnetic run in fifty ended in another state."}, "notes": ["A learned potential took the relaxation's first steps, and DFT finished it. No distortion of lower symmetry was looked for, except any that an order of spins or orbitals brings, so the crystal may be unstable against one.", "The values with spin–orbit coupling rest on a further run, with no atom moved. All the others leave it out.", "The hull is built from a list of measured and predicted phases of these elements, in the same method. Most of those were relaxed by a learned potential and then loosely by DFT, which in a few left the potential's cell as it was.", "In our tests the cohesive energies of 22 transition metals missed by 0.4 eV per atom on average, and a compound carries its elements' errors in proportion.", "The states at the Fermi level are averaged over about 0.1 eV.", "A label such as Y1 counts that element's sites, in the structure's order.", "The formation energy is relative to hcp Y (ferromagnetic in r²SCAN, unlike the real metal; the moments lower that metal by about 40 meV per Y atom), hcp Zn and rhombohedral Sb.", "Our list of phases has no other structure of this formula, so none was compared."], "values": {"formation_energy_eV_per_atom": -0.424, "energy_above_hull_meV_per_atom": 88, "cohesive_energy_eV_per_atom": 3.78, "band_gap_eV": 0.0, "states_at_fermi_level_per_eV_per_atom": 0.6, "unenhanced_sommerfeld_coefficient_mJ_per_K2_per_mol_of_atoms": 1.42, "density_g_per_cm3": 5.26, "volume_Å3_per_atom": 27.55, "magnetic_order": "none", "formation_energy_with_spin_orbit_eV_per_atom": -0.424, "band_gap_with_spin_orbit_eV": 0.0, "states_at_fermi_level_with_spin_orbit_per_eV_per_atom": 0.6, "dimensions_of_bonding": 3, "is_polar": false, "nearest_neighbours_Å": {"Zn–Zn": 2.57, "Y–Zn": 2.88, "Y–Sb": 3.12}, "neighbours": {"Y1": "3 Zn (1 at 2.88 and 2 at 3.02 Å), 7 Y at 3.46 to 3.72 Å and 1 Sb at 3.47 Å", "Y2": "2 Zn at 2.89 and 3.39 Å, 2 Sb at 3.12 and 3.60 Å and 9 Y at 3.46 to 3.87 Å", "Y3": "3 Zn (2 at 2.96 and 1 at 3.19 Å), 2 Sb at 3.28 and 3.59 Å and 7 Y at 3.63 to 3.77 Å", "Zn1": "1 Zn at 2.73 Å, 8 Y (2 at 2.89, 4 at 3.02 and 2 at 3.19 Å) and 1 Sb at 3.47 Å", "Zn2": "1 Zn at 2.57 Å and 8 Y (2 at 2.88, 4 at 2.96 and 2 at 3.39 Å)", "Sb1": "8 Y (4 at 3.12 and 4 at 3.28 Å) and 2 Zn at 3.47 Å", "Sb2": "12 Y (4 at 3.47, 4 at 3.59 and 4 at 3.60 Å) [icosahedron]"}, "lowest_mixture_of_other_formulas": [{"formula": "Y5Zn2Sb", "space_group": "I4/mcm", "share_of_atoms": 0.889, "formation_energy_eV_per_atom": -0.576, "structure_is_from": "Alexandria"}, {"formula": "Y", "share_of_atoms": 0.111}], "energy_above_that_mixture_meV_per_atom": 88}, "structure": {"cell": {"a": 9.663, "b": 9.361, "c": 10.966}, "sites": [["Y", "8l", 0, 0.1953, 0.18], ["Y", "8m", 0.2999, 0, 0.2234], ["Y", "8n", 0.3123, 0.2917, 0], ["Zn", "4e", 0.141, 0, 0], ["Zn", "4i", 0, 0, 0.383], ["Sb", "2b", 0, 0.5, 0.5], ["Sb", "2d", 0.5, 0, 0.5]], "relaxed_in": "r²SCAN", "before_relaxation": {"source": "a calculated one from the Alexandria database", "space_group": "Immm", "cell": {"a": 9.759, "b": 10.003, "c": 10.088}, "sites": [["Y", "8l", 0, 0.2133, 0.1779], ["Y", "8m", 0.2912, 0, 0.2433], ["Y", "8n", 0.3198, 0.271, 0], ["Zn", "4e", 0.1326, 0, 0], ["Zn", "4i", 0, 0, 0.3743], ["Sb", "2b", 0, 0.5, 0.5], ["Sb", "2d", 0.5, 0, 0.5]]}}, "notes_on_the_results": {"notes": ["No lower state came from starting with parallel or opposed spins. The first, coarse run had moments, which died in the relaxation."]}, "run_times": {"relaxation_and_ground_state": ["The learned potential PET-MAD, first guess at the structure, which DFT may not use (18 atoms): 13 s on 4 vCPUs (AMD EPYC).", "r²SCAN single point, 2 runs (18 atoms): 12 s (4×4×4 k-mesh, light settings) and 73 s (3×3×3 k-mesh, spin-polarised) on 4 vCPUs.", "r²SCAN single point, 10 runs (18 atoms): from 12 s to 75 s (both of those: 4×4×4 k-mesh, spin-polarised, light settings) on 16 vCPUs, summing to 5.3 min.", "r²SCAN relaxation, 2 runs (18 atoms, 96 k-points, spin-polarised, 9 steps): 1.8 min each on 16 vCPUs (Intel Xeon).", "r²SCAN single point with band energies (18 atoms, 96 k-points, bands at 95 k-points): 15 s on 16 vCPUs (AMD EPYC).", "r²SCAN single point with density of states (18 atoms, 45 k-points, 360-point k-mesh for the density of states): 25 s on 16 vCPUs (Intel Xeon).", "r²SCAN+SOC single point with density of states (18 atoms, 45 k-points, 360-point k-mesh for the density of states): 92 s on 16 vCPUs (AMD EPYC).", "Together these used 3.1 vCPU-hours."]}}